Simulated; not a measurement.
{"property": "capture of carriers at a defect's level", "host": "Hf₀.₅Zr₀.₅O₂ in hafnia's polar orthorhombic form, with Hf and Zr in alternate (001) planes", "formula": "HfZrO4", "space_group": "Pc", "defect": "F on a site of O next to Ti on a site of Hf", "symbol": "F_O–Ti_Hf", "level": "(+1/0)", "lies_on": "site 2 of O's 4 kinds (2 Hf and 1 Zr at a mean 2.11 Å in the crystal)", "method": "Every value is calculated by DFT, and not measured, in our plane-wave PAW DFT code. Each is under its method's name: the screened hybrid HSE06; DD-r²SCAN, which is r²SCAN with a share of 1/ε∞ = 0.205 of unscreened exact exchange; the middle-range hybrid HISS; or plain r²SCAN, whose gap is too narrow. The cell has 144 sites, on r²SCAN's lattice, with one mean-value k-point and smooth cutoffs centred on 510 eV (HSE06 and HISS) and 570 eV (DD-r²SCAN and r²SCAN). Each charge's start came from a search of many sites, shapes and spins in r²SCAN and HSE06, on an earlier build. HSE06 relaxed those starts. To find two states that a downhill path joins, one charge's structure is then given the other charge and relaxed. Each method relaxed both states at those spins, and followed each along the line through the minima, with closed shells kept unpolarised. Lower electronic states were searched for at both minima's structures, and not at the other points. The points take a looser SCF tolerance than the default, which moved a test's energy by under 0.2 meV. Where the carrier leaves its orbital on the defect, the difference of the two curves is extended as a straight line. Levels have Kumagai and Oba's correction (Phys. Rev. B 89, 195205), and count from that method's own band edges. The ions beyond the cell are added, as a second vibration that a point charge displaces, to the relaxation energies, Huang–Rhys factors, light, barriers and cross-sections. Cross-sections follow Alkauskas, Yan and Van de Walle (Phys. Rev. B 90, 075202), on each method's anharmonic curves. All take HSE06's electron–phonon coupling with the bands within 26 meV of the edge, uncorrected for the cell's charge, and a point charge's Sommerfeld factor at HSE06's harmonic mean mass. That analysis is by our own code. There is no spin–orbit coupling, dispersion term, vibrational entropy or narrowing of the gap by vibrations.", "lab_check": {"result": "This kind missed most of the marks that were set before it was compared with measurements. Only its levels passed. The figures are HSE06's, mostly for Si, Ge and GaN, and no gate oxide or silicon nitride was checked.", "levels": "Passed in HSE06 and DD-r²SCAN, and missed in the other two. 55 of 57 were found, and missed by 0.13 eV on average (10% of the gap), and by up to 0.67. DD-r²SCAN's missed by 0.13, HISS's by 0.18 and r²SCAN's by 0.28. Differences within a host missed by 0.14 eV, which is 90% of their mean size, though those over 0.2 eV had the right sign in 93% of pairs. The only three in oxides (Ga₂O₃ and ZnO) were all about 0.4 eV too shallow (34 to 71% of their depth). HSE06's gaps of GaN and AlN are 8% too narrow, and the other hybrids' 5 to 16% too wide. Oxides' gaps may be further off.", "relaxation_energies": "Missed. 20 were too large by 0.17 eV on average (53% of the measured mean), as an offset and not a factor, and the other hybrids' were larger still. In GaN about 0.07 eV of that comes from how the measured ones are defined. Changes within a host were good to 28%, and those over 0.1 eV had the right sign in 96% of pairs. Ten phonon energies were 37% too low, largely as they leave out the ions beyond the cell.", "light": "Missed. All 16 energies were too low, by 0.45 eV on average (17%; DD-r²SCAN's missed by 12% and HISS's by 11%) and by up to 1.3 in ZnO, though changes over 0.2 eV within a host all had the right sign. Ten widths in GaN were within 11% on average, but their order was unreliable.", "cross_sections": "Missed badly. 30 of 44 got a value. The 16 that release under three times their relaxation energy were off by a median factor of 10, and by up to 10⁵. The other 14 were off by a median factor of about 6,000, and by up to 10¹⁰ or more, nearly all too low, as were all 7 at attractive centres.", "barriers": "Missed. The cross-sections' own had a value for only 11, which missed by 0.02 eV on average, or as much as their size. Of the 16 classical barriers on the curves, 8 were under 0.1 eV, and the rest were 0.12 to 2.3 eV. So a high barrier or a small cross-section here doesn't show that the real capture is slow."}, "known_error": "A random sample, of 69 levels of 25 defects, was repeated in HSE06 in a cell about twice as large, at one k-point. In gaps over 2 eV the levels moved by 0.3% of the gap on average, the relaxation energies by 1.5% of their mean and the barriers by 5% of theirs. In narrower gaps those were 1.3%, 7% and 27%, the last mostly in a few cases. Cross-sections typically moved under twofold, but at worst by over 10⁵ (in Ge). By the later, fuller set of those repeats, about one in nine distances between the minima, and one in seven Huang–Rhys factors, moved by 10% or more. Searching 26 crossings in all coordinates changed their barriers by about 20% of their mean, and lowered 5 by over 0.1 eV. In a small cell, VASP's HSE06 repeated 172 sums of the two relaxation energies to 0.3% of their mean in the wider gaps, and to 0.5% in the narrower. In one more it ended in another electronic state, and was 55% higher. A barrier that rests on an extended curve is rough. Searching 61 defects again, with three times the random moves, found a lower state at 7 of their 183 stable charges (4%).", "definitions": "Q is the mass-weighted distance along the straight line from the higher charge's minimum (x = 0) to the lower's (x = 1). A charge's relaxation energy is its energy at the other's structure above its own minimum. Its phonon energy is from the cell's curvature along Q about that minimum, and its Huang–Rhys factor counts the phonons in its relaxation. A barrier on the curves is the least classical energy at which the two states meet, with the carrier at its band's edge. Tunnelling or a crossing off the line can make a real activation energy far lower, and a repulsive centre's field adds to it. Marcus's is (released − λ)²/4λ, for the mean relaxation energy λ, where the two are within twofold. A capture is inverted if it releases more than the final charge's relaxation energy. Light's energies are vertical ones, between the level and that band's edge. They're given where they lie in the gap and both charges keep the carrier on the defect, and don't show that it glows. A width is at half height, for a Gaussian. It takes one vibration along the line for all those in the cell, and so is narrower than they would give wherever soft and stiff ones both take part. A cross-section is for direct capture by many phonons alone, into one final structure, and is the coefficient over √(3kT/m), with the density-of-states mass. It leaves out capture through excited or hydrogen-like states, other vibrations, Auger capture and light, so a real one can be far larger. The carrier is taken to be in its band, though many oxides trap holes by themselves. A host's atom between the sites, with an empty site beside it, has sometimes just swung aside by about 1 Å, with its bonds whole. A small v is a vacancy.", "notes_with_values_in_HSE06_unless_they_name_another_method": ["In this host HSE06 traps a hole with no defect, about 0.35 eV from its band's edge. So a defect binds one only by as much as its level is deeper than that.", "Some of these results are doubtful; see the notes after them."], "band_gap_eV": {"HSE06": 5.62, "DD-r²SCAN": 6.33, "HISS": 6.49, "r²SCAN": 4.47}, "level_above_valence_band_eV": {"HSE06": 3.52, "DD-r²SCAN": 3.8, "HISS": 3.69, "r²SCAN": 3.11}, "distance_between_the_minima_u½Å": {"HSE06": 1.78, "DD-r²SCAN": 1.78, "HISS": 1.81, "r²SCAN": 1.62}, "longest_move_of_an_atom_Å": {"HSE06": 0.17, "DD-r²SCAN": 0.17, "HISS": 0.18, "r²SCAN": 0.15}, "part_of_each_relaxation_energy_from_ions_beyond_the_cell_eV": 0.29, "states": [{"charge": 1, "net_spin_μB": 0, "structure_in_HSE06": "One F lies on a 3-fold site of O, with 1 Hf at 2.10 Å, 1 Zr at 2.25 Å, 1 Ti at 2.36 Å and 5 O at 2.45 to 2.72 Å. One Ti lies on a 7-fold site of Hf, with 6 O at 1.85 to 2.28 Å and 1 F at 2.36 Å. Those two atoms are 2.36 Å apart.", "relaxation_energy_eV": {"HSE06": 1.13, "DD-r²SCAN": 1.16, "HISS": 1.24, "r²SCAN": 0.99}, "phonon_energy_meV": {"HSE06": 50, "DD-r²SCAN": 51, "HISS": 52, "r²SCAN": 49}, "Huang_Rhys_factor": {"HSE06": 20.0, "DD-r²SCAN": 21.0, "HISS": 22.0, "r²SCAN": 18.0}}, {"charge": 0, "net_spin_μB": 1, "structure_in_HSE06": "One F lies on a 3-fold site of O, with 1 Hf at 2.12 Å, 1 Zr at 2.25 Å, 1 Ti at 2.32 Å and 4 O at 2.52 to 2.71 Å. One Ti lies on a 7-fold site of Hf, with 6 O at 2.02 to 2.31 Å and 1 F at 2.32 Å. Those two atoms are 2.32 Å apart.", "relaxation_energy_eV": {"HSE06": 1.17, "DD-r²SCAN": 1.21, "HISS": 1.31, "r²SCAN": 0.95}, "phonon_energy_meV": {"HSE06": 48, "DD-r²SCAN": 48, "HISS": 50, "r²SCAN": 47}, "Huang_Rhys_factor": {"HSE06": 22.0, "DD-r²SCAN": 23.0, "HISS": 24.0, "r²SCAN": 18.0}}], "electron_capture": {"reaction": "F_O–Ti_Hf(+1) + e⁻ → F_O–Ti_Hf(0)", "centre": "attractive", "energy_released_eV": {"HSE06": 2.1, "DD-r²SCAN": 2.53, "HISS": 2.81, "r²SCAN": 1.35}, "barrier_rests_on_an_extended_curve_in": "DD-r²SCAN and r²SCAN", "barrier_on_the_curves_eV": {"r²SCAN": 0.05}, "Marcus's_barrier_eV": {"HSE06": 0.19, "DD-r²SCAN": 0.38, "HISS": 0.46, "r²SCAN": 0.04}, "emitted_light_eV": {"HSE06": 0.92, "DD-r²SCAN": 1.32, "HISS": 1.5, "r²SCAN": 0.4}, "its_width_at_0_K_eV": {"HSE06": 0.61, "DD-r²SCAN": 0.62, "HISS": 0.66}, "absorbed_light_that_frees_the_carrier_eV": {"HSE06": 3.22, "DD-r²SCAN": 3.69, "HISS": 4.05, "r²SCAN": 2.34}, "doubts_on_the_cross_section": "An attractive centre often captures much faster through its hydrogen-like states.", "direct_multiphonon_cross_section_at_300_K_cm²": {"HSE06": 7.2e-16, "DD-r²SCAN": 1.7e-17, "HISS": 6.5e-18, "r²SCAN": 1.5e-14}, "its_range_among_the_hybrids_in_decades": 2.0, "in_HSE06": {"coupling_eV_per_u½Å": 0.024, "coupling_taken_at": "F_O–Ti_Hf(0)", "Sommerfeld_factor_at_300_K": 9.2, "coefficient_at_300_K_cm³_per_s": 6.3e-09, "cross_section_cm²": {"150 K": 7.9e-16, "450 K": 9.6e-16}, "its_activation_energy_near_300_K_eV": 0.01}}, "hole_capture": {"reaction": "F_O–Ti_Hf(0) + h⁺ → F_O–Ti_Hf(+1)", "centre": "neutral", "energy_released_eV": {"HSE06": 3.52, "DD-r²SCAN": 3.8, "HISS": 3.69, "r²SCAN": 3.11}, "Marcus's_barrier_eV": {"HSE06": 1.22, "DD-r²SCAN": 1.44, "HISS": 1.14, "r²SCAN": 1.19}, "emitted_light_eV": {"HSE06": 2.4, "DD-r²SCAN": 2.64, "HISS": 2.45, "r²SCAN": 2.13}, "its_width_at_0_K_eV": {"HSE06": 0.58, "DD-r²SCAN": 0.58, "HISS": 0.6, "r²SCAN": 0.55}, "absorbed_light_that_frees_the_carrier_eV": {"HSE06": 4.7, "DD-r²SCAN": 5.01, "HISS": 5.0, "r²SCAN": 4.06}, "doubts_on_the_cross_section": "In HSE06 the capture releases over three times its relaxation energy, where one vibration gives far too little, and other routes usually take over.", "direct_multiphonon_cross_section_at_300_K_cm²": {"HSE06": "under 1e-24", "DD-r²SCAN": "under 1e-24", "HISS": "under 1e-24", "r²SCAN": "under 1e-24"}, "in_HSE06": {"coupling_eV_per_u½Å": 0.015, "coupling_taken_at": "F_O–Ti_Hf(+1)", "Sommerfeld_factor_at_300_K": 1.0}}, "agreement_between_methods": {"the_level_lies": {"in the gap's upper half": "HSE06, DD-r²SCAN, HISS and r²SCAN"}, "the_lower_barrier_on_the_curves_is": {"the electron's": "HSE06, DD-r²SCAN, HISS and r²SCAN"}, "the_electron's_capture_is": {"inverted": "HSE06, DD-r²SCAN, HISS and r²SCAN"}, "the_hole's_capture_is": {"inverted": "HSE06, DD-r²SCAN, HISS and r²SCAN"}, "range_of_λ_among_the_hybrids_as_percent_of_its_mean": 10}, "atoms_in_HSE06": {"orbital_that_takes_the_carrier": "By Löwdin's projections at x = 0.5 and one k-point, which can make like atoms differ, it has 84% on Ti1 (mostly d), and 1% on the half of the atoms that is furthest from the defect.", "bonds_and_near_distances_that_change_most_Å_from_+1_to_0": ["O1–Ti1 1.846 → 2.025", "Hf3–O1 2.296 → 2.138", "Zr2–O1 2.261 → 2.125", "O2–Ti1 1.897 → 2.024", "O4–Hf2 2.381 → 2.258", "O4–Ti1 2.017 → 2.132"], "columns": "atom | place at x = 0, in Å from the defect's middle | move to x = 1, in Å | moments at x = 0 and 1, in μB | Bader charges likewise", "nearest_atoms": ["F1 | 0.96 -0.56 -0.41 | -0.03 -0.01 -0.03 | 0.00 0.01 | -0.82 -0.82", "Ti1 | -0.96 0.56 0.41 | 0.04 0.00 0.00 | 0.00 0.88 | 2.43 2.11", "O3 | -0.33 -0.47 1.99 | 0.04 -0.04 0.07 | 0.00 0.00 | -1.32 -1.35", "O4 | 0.10 1.68 -0.89 | 0.10 0.11 -0.04 | 0.00 0.01 | -1.34 -1.39", "Hf1 | 1.85 -2.30 0.37 | -0.01 0.00 0.00 | 0.00 0.00 | 2.80 2.79", "Zr1 | 1.47 0.56 -2.29 | -0.01 0.02 -0.01 | 0.00 0.00 | 2.75 2.74", "O6 | -2.50 1.56 -0.94 | 0.02 0.01 -0.01 | 0.00 0.01 | -1.35 -1.37", "O7 | 3.50 -1.17 -0.41 | 0.00 0.00 0.01 | 0.00 0.00 | -1.38 -1.38", "O8 | 0.22 -3.12 -0.92 | 0.01 -0.02 0.00 | 0.00 0.00 | -1.39 -1.39", "Zr2 | -1.15 -2.15 -2.22 | -0.03 0.02 0.04 | 0.00 0.00 | 2.75 2.74", "Hf2 | 1.76 2.85 0.34 | -0.02 -0.01 -0.02 | 0.00 0.00 | 2.78 2.78", "Hf3 | -3.48 -2.15 0.36 | 0.04 0.01 -0.02 | 0.00 0.01 | 2.78 2.78"]}, "curves_in_HSE06": {"columns": "x | Q in u½Å | the cell's energy in eV above its own minimum, of F_O–Ti_Hf(+1) | of F_O–Ti_Hf(0). Brackets mark a point that the curve leaves out, as one charge's electrons are changing their state there or before it, and a dash one that wasn't obtained.", "points": ["-1.49 | -2.64 | 2.631 | –", "-1.13 | -2.01 | 1.426 | –", "-0.77 | -1.37 | 0.622 | (2.570)", "-0.40 | -0.70 | 0.155 | 1.745", "0.00 | 0.00 | 0.000 | 0.888", "0.25 | 0.44 | 0.057 | 0.495", "0.50 | 0.89 | 0.221 | 0.218", "0.75 | 1.33 | 0.485 | 0.054", "1.00 | 1.78 | 0.842 | 0.000", "1.40 | 2.49 | 1.604 | 0.138", "1.84 | 3.27 | 2.692 | 0.600", "2.28 | 4.05 | 4.068 | 1.404", "2.74 | 4.87 | (5.799) | 2.607"]}, "host_crystal": {"primitive_cell_Å": ["0.0000 5.0511 0.0000", "-0.0077 0.0000 5.0781", "5.2654 0.0000 -0.0080"], "supercell_matrix": [[-2, 1, -1], [1, -2, -1], [-1, -2, 1]], "nearest_image_Å": 12.5, "means_over_directions_in_r²SCAN": {"optical_permittivity": 4.88, "static_permittivity": 23.6, "mean_longitudinal_optical_phonon_meV": 83}, "masses_of_one_band_and_valley_in_HSE06": {"electron": {"density_of_states": 1.8, "harmonic_mean": 1.8}, "hole": {"density_of_states": 2.5, "harmonic_mean": 1.7}}}, "notes_on_the_results": {"notes_with_values_in_HSE06_unless_they_name_another_method": ["This F_O–Ti_Hf(0) lies 0.16 eV above the lowest that was found at that charge, and so is metastable. The level between the two charges' lowest states is at 3.36 eV from the valence band's edge."]}, "run_times": ["HSE06 relaxation and search for lower electronic states in our DFT code, 4 runs (144 atoms): 29 to 59 s each on one H100.", "HSE06 in our DFT code: both charges' relaxations, the points of both curves, and the searches for lower electronic states (144 atoms): 261 s on one H100.", "HSE06 relaxation of the perfect supercell, and band edges in the primitive cell, in our DFT code (144 atoms): 24 s on one H200.", "HSE06 electron–phonon couplings with the band edges in our DFT code (144 atoms): 182 s on one H100.", "DD-r²SCAN in our DFT code: both charges' relaxations, the points of both curves, and the searches for lower electronic states (144 atoms): 329 s on one H100.", "DD-r²SCAN relaxation of the perfect supercell, and band edges in the primitive cell, in our DFT code (144 atoms): 31 s on one H200.", "HISS in our DFT code: both charges' relaxations, the points of both curves, and the searches for lower electronic states (144 atoms): 361 s on one H100.", "HISS relaxation of the perfect supercell, and band edges in the primitive cell, in our DFT code (144 atoms): 34 s on one H200.", "r²SCAN in our DFT code: both charges' relaxations, the points of both curves, and the searches for lower electronic states (144 atoms): 934 s on 32 vCPUs (Intel Xeon 6975P-C).", "r²SCAN relaxation of the perfect supercell, and band edges in the primitive cell, in our DFT code (144 atoms): 30 s on 32 vCPUs (AMD EPYC)."]}